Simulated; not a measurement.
{"formula": "CaB3O4(OH)3", "space_group": "P2_1/c", "property": "relaxed structure and formation energy", "method": {"name": "r²SCAN", "program": "dft", "known_error": "On oxides and halides in our tests, it missed measured formation enthalpies by 0.07 eV per atom and volumes by 1% on average. Its competing phases and elements may have used any of our builds. Put on one zero, their energies agreed within 0.13 meV per atom in nine of ten, but about one magnetic run in fifty ended in another state."}, "notes": ["The hull is built from a list of measured and predicted phases of these elements, in the same method. Most of those were relaxed by a learned potential and then loosely by DFT, which in a few left the potential's cell as it was.", "The formation energy leaves out zero-point energy, which matters with so much hydrogen.", "A label such as H1 counts that element's sites, in the structure's order.", "The formation energy is relative to fcc Ca, H₂ molecules, α-rhombohedral B and O₂ molecules.", "Our list of phases has no other structure of this formula, so none was compared.", "The gap in r²SCAN is typically 20 to 30% too narrow, by our tests."], "structure": {"cell": {"a": 7.225, "b": 8.113, "c": 8.356, "beta": 98.13}, "sites": [["Ca", "4e", 0.0745, 0.2074, 0.3869], ["H", "4e", 0.1346, 0.6153, 0.4219], ["H", "4e", 0.3134, 0.5487, 0.116], ["H", "4e", 0.3525, 0.0474, 0.9335], ["B", "4e", 0.2208, 0.648, 0.8878], ["B", "4e", 0.3108, 0.039, 0.168], ["B", "4e", 0.4845, 0.1911, 0.7165], ["O", "4e", 0.0765, 0.7218, 0.3832], ["O", "4e", 0.1684, 0.5452, 0.7455], ["O", "4e", 0.2023, 0.5453, 0.0366], ["O", "4e", 0.2445, 0.0552, 0.994], ["O", "4e", 0.3389, 0.2075, 0.2406], ["O", "4e", 0.4028, 0.7234, 0.8965], ["O", "4e", 0.4906, 0.5499, 0.6927]], "relaxed_in": "r²SCAN", "before_relaxation": {"source": "a measured one from the Crystallography Open Database", "space_group": "P2_1/c", "cell": {"a": 7.249, "b": 8.142, "c": 8.386, "beta": 98.33}, "sites": [["Ca", "4e", 0.0762, 0.2083, 0.3883], ["H", "4e", 0.13, 0.626, 0.414], ["H", "4e", 0.301, 0.54, 0.103], ["H", "4e", 0.334, 0.059, 0.935], ["B", "4e", 0.2206, 0.648, 0.8868], ["B", "4e", 0.311, 0.039, 0.1681], ["B", "4e", 0.4853, 0.1918, 0.7169], ["O", "4e", 0.0754, 0.723, 0.3817], ["O", "4e", 0.1683, 0.5447, 0.7454], ["O", "4e", 0.2037, 0.5463, 0.036], ["O", "4e", 0.2452, 0.0555, 0.9944], ["O", "4e", 0.3394, 0.2073, 0.2406], ["O", "4e", 0.402, 0.7244, 0.895], ["O", "4e", 0.4908, 0.5505, 0.6927]]}}, "values": {"formation_energy_eV_per_atom": -2.289, "energy_above_hull_meV_per_atom": 0, "cohesive_energy_eV_per_atom": 5.69, "band_gap_eV": 6.51, "gap_is_direct": true, "least_direct_gap_eV": 6.51, "density_g_per_cm3": 2.57, "volume_Å3_per_atom": 8.66, "magnetic_order": "none", "dimensions_of_bonding": 3, "is_polar": false, "nearest_neighbours_Å": {"H–O": 0.97, "B–O": 1.36, "Ca–O": 2.37}, "neighbours": {"Ca": "8 O at 2.37 to 2.79 Å", "H1 and H3": "1 O at 0.99 Å, facing 1 O at 1.65 to 1.66 Å (O–H···O 170 to 176°)", "H2": "1 O at 0.97 Å, facing 1 O at 2.14 Å (O–H···O 154°)", "B1 and B2": "4 O at 1.44 to 1.52 Å", "B3": "3 O (1 at 1.36 and 2 at 1.37 Å)", "O1 and O3": "1 H at 0.97 to 0.99 Å, 1 B at 1.48 to 1.52 Å and 2 Ca at 2.37 to 2.55 Å", "O2": "2 B at 1.46 Å (121° apart) and 2 Ca at 2.51 and 2.79 Å", "O4": "1 H at 0.99 Å, 1 B at 1.47 Å and 1 Ca at 2.39 Å", "O5": "2 B at 1.37 and 1.50 Å (123° apart) and 1 Ca at 2.41 Å", "O6 and O7": "2 B at 1.36 to 1.48 Å (121 to 122° apart)"}, "shortest_distances_of_other_pairs_Å": {"Ca–B": 3.0}, "lowest_mixture_of_other_formulas": [{"formula": "CaB3O4(OH)3·H2O", "space_group": "P2_1", "share_of_atoms": 0.607, "formation_energy_eV_per_atom": -2.069, "structure_is_from": "the Materials Project"}, {"formula": "CaB3O5(OH)", "space_group": "Pna2_1", "share_of_atoms": 0.393, "formation_energy_eV_per_atom": -2.617, "structure_is_from": "the Materials Project"}], "energy_above_that_mixture_meV_per_atom": -5}, "measured": ["Measured at an unlisted temperature: a = 7.249 Å, b = 8.142 Å, c = 8.386 Å and β = 98.33° (Crystallography Reports 39, 991, 1994; COD 9012623). The relaxed volume is 1.0% smaller. In the measured cell, the relaxed fractional coordinates put every atom but H within 0.02 Å of its measured place, and every H within 0.17 Å. A measured place of H is often rough, above all where it was found with X-rays, which hardly see H and put it too near the atom that it is bonded to.", "Measured: volume 8.75 Å³/atom (diffraction)."], "notes_on_the_results": {"notes": ["DFT reaches this structure both by itself and after a learned potential has taken the relaxation's first steps. No distortion of lower symmetry was looked for, except any that an order of spins or orbitals brings, so the crystal may be unstable against one.", "Through its 8 O, Ca shares edges with 1 Ca and 4 B, and corners with 4 Ca and 3 B. Through its 4 O, B1 shares edges with 3 Ca, and corners with 2 B (B–O–B 121°). Through its 4 O, B2 shares an edge with 1 Ca, and corners with 2 Ca and 3 B (B–O–B 121 to 123°). Through its 3 O, B3 shares corners with 1 Ca and 3 B (B–O–B 121 to 123°).", "The relaxed crystal is itself among the listed phases, one from the Materials Project, and the Materials Project or the COD lists a sample in its space group.", "No moments survive from a start with parallel spins.", "The band gap is direct, at Γ."]}, "run_times": {"relaxation_and_ground_state": ["The learned potential PET-MAD, first guess at the structure, which DFT may not use (56 atoms): 26 s on 4 vCPUs (AMD EPYC).", "r²SCAN single point, 3 runs (56 atoms): from 14 s (24 k-points, spin-polarised) to 20 s (90 k-points) on 16 vCPUs (AMD EPYC), summing to 49 s.", "r²SCAN relaxation, 2 runs (56 atoms, 6 steps): 12 s (12 k-points) and 13 s (24 k-points) on 16 vCPUs (AMD EPYC).", "r²SCAN single point with band energies, 2 runs (56 atoms, 24 k-points): 10 s (bands at 5 k-points) and 23 s (bands at 73 k-points) on 16 vCPUs (AMD EPYC).", "Together these used 30 vCPU-minutes."]}}